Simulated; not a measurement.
{"formula": "Cu2Cr3SnS8", "space_group": "R-3m", "property": "band gap", "method": {"name": "HSE06, without phonons or spin–orbit coupling", "program": "dft", "known_error": "In our tests HSE06 left no gap in two magnets that are measured to have one of about 1 eV or more."}, "notes": ["The calculation keeps the crystal's symmetry, so it could miss a gap that needs orbitals or charges to order, or atoms to pair.", "The remaining notes are on the crystal's structure and ground state.", "Without a U, r²SCAN can turn an insulating sulfide or selenide with moments into a metal, as r²SCAN did GaV₄S₈ in our tests, though most such metals had no gap in HSE06 either.", "r²SCAN can give a metal moments that are too large, or that the real one lacks, and can choose the wrong order."], "structure": {"cell": {"a": 7.039, "c": 17.609}, "sites": [["Cu", "6c", 0, 0, 0.3709], ["Cr", "9d", 0.5, 0, 0.5], ["Sn", "3a", 0, 0, 0], ["S", "6c", 0, 0, 0.2415], ["S", "18h", 0.162, 0.838, 0.0904]], "relaxed_in": "r²SCAN", "starting_structure": "a guess, made by putting other elements into another crystal's structure, and relaxing or resizing it with learned potentials"}, "values": {"band_gap_eV": 0.0}, "ground_state": {"method": "r²SCAN", "program": "dft", "energy_above_hull_meV_per_atom": 6, "band_gap_eV": 0.0, "band_gap_with_spin_orbit_eV": 0.0, "magnetic_order": "antiferromagnetic"}, "notes_on_the_results": {"notes": ["The remaining notes are on the crystal's structure and ground state.", "The ground state's Fermi level lies about 0.3 eV below a gap of about 0.7 eV, with 2 holes between them for every 28 atoms."]}, "run_times": {"this_property": ["HSE06 single point with band energies, 2 runs (28 atoms, 32 k-points, bands at 3 k-points, spin-polarised): 4.9 to 6.1 min each on 32 vCPUs (AMD EPYC).", "PBEsol+U single point, 6 runs (28 atoms, 4 k-points, spin-polarised): 10 to 15 s each on 4 vCPUs (AMD EPYC), summing to 77 s.", "PBEsol+U search for the lowest filling of the orbitals (28 atoms, 4 k-points, spin-polarised, light settings): 8 s on 4 vCPUs (AMD EPYC).", "Together these used 6.0 vCPU-hours."]}}